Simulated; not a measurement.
{"formula": "C15H9Br2NO3", "space_group": "P-1", "property": "refractive index and optical absorption", "method": {"name": "r²SCAN+rVV10 by independent particles, moved to HSE06's gap, without excitons, local fields, phonons or spin–orbit coupling", "program": "dft", "known_error": "In our tests on three crystals of molecules or rare-gas atoms the refractive index was 6 to 9% too high, partly because their relaxed cells are denser than the measured ones."}, "notes": ["Local fields, which are strong in a molecule or a molecular ion, would lower the index most along its bonds, and can halve the birefringence, though they hardly changed a carbonate's.", "The onsets rest on HSE06's gap, which is too narrow in such crystals, and leave out excitons, which lower a real edge and so take back much of that error, or reverse it. In our two tests, that gap lay 0.3 and 0.4 eV above the measured edge of absorption.", "Coordinates of k are in the reciprocal axes of the conventional cell."], "caution": "The crystal's structure or ground state is in some doubt; see the notes after the results.", "values": {"refractive_index_at_long_wavelengths": 1.91, "electronic_permittivity": 3.65, "refractive_index_at_589_nm": 2.08, "refractive_index_at_589_nm_by_polarisation": {"at 39° from b": 1.74, "at 51° from a": 2.02, "at 24° from c": 2.43}, "birefringence_at_long_wavelengths": 0.452, "birefringence_at_589_nm": 0.693, "abbe_number": null, "onset_of_direct_absorption_at_1_per_μm_eV": 2.54, "onset_above_band_gap_eV": 0.05, "onset_of_direct_absorption_at_10_per_μm_eV": 2.57, "direct_absorption_at_589_nm_per_μm": 0, "efficiency_of_an_ideal_solar_cell_0.5_μm_thick_by_direct_absorption_percent": 10.4}, "structure": {"cell": {"a": 8.132, "b": 8.629, "c": 10.627, "alpha": 75.15, "beta": 74.41, "gamma": 79.55}, "sites": [["C", "2i", 0.0185, 0.2431, 0.1064], ["C", "2i", 0.0427, 0.327, 0.8312], ["C", "2i", 0.088, 0.7604, 0.0847], ["C", "2i", 0.1, 0.8012, 0.9477], ["C", "2i", 0.1412, 0.2074, 0.2985], ["C", "2i", 0.1495, 0.3323, 0.019], ["C", "2i", 0.1608, 0.375, 0.8809], ["C", "2i", 0.2262, 0.9541, 0.4586], ["C", "2i", 0.2341, 0.0392, 0.327], ["C", "2i", 0.2584, 0.3268, 0.2084], ["C", "2i", 0.2653, 0.3818, 0.0772], ["C", "2i", 0.3123, 0.799, 0.4847], ["C", "2i", 0.3297, 0.9681, 0.2216], ["C", "2i", 0.4062, 0.7278, 0.3795], ["C", "2i", 0.4146, 0.8127, 0.2479], ["H", "2i", 0.0794, 0.2445, 0.3926], ["H", "2i", 0.1793, 0.7971, 0.1256], ["H", "2i", 0.1546, 0.0104, 0.5407], ["H", "2i", 0.2616, 0.4447, 0.8157], ["H", "2i", 0.3072, 0.7346, 0.5873], ["H", "2i", 0.3392, 0.0341, 0.1186], ["H", "2i", 0.3575, 0.4627, 0.0151], ["H", "2i", 0.4733, 0.6069, 0.3995], ["H", "2i", 0.4877, 0.7578, 0.1657], ["O", "2i", 0.0025, 0.7915, 0.7602], ["O", "2i", 0.3606, 0.3227, 0.3885], ["O", "2i", 0.4819, 0.4643, 0.196], ["N", "2i", 0.374, 0.3749, 0.2677], ["Br", "2i", 0.0595, 0.3789, 0.6444], ["Br", "2i", 0.2795, 0.9186, 0.835]], "relaxed_in": "r²SCAN+rVV10", "starting_structure": "a measured one from the Crystallography Open Database"}, "ground_state": {"method": "r²SCAN+rVV10", "program": "dft", "energy_above_hull_meV_per_atom": 410, "magnetic_order": "none"}, "notes_on_the_results": {"notes": ["Every transition is moved up by 0.74 eV, which makes the least direct gap 2.54 eV, as in HSE06. The band gap in HSE06 is 2.49 eV, and without phonons nothing is absorbed between the two.", "The transition across r²SCAN+rVV10's least direct gap, at a point near k = (0.3, 0.47, 0.24), is weak: its Kane energy 2|p|²/m is 0.12 eV, as a mean over polarisations. The first transition at that point whose mean Kane energy is 1 eV or more lies 2.74 eV higher. But absorption is strong just above that gap, so the transition across the least direct gap doesn't describe the edge.", "Some polarisation reaches 1 per μm at 2.54 eV, and each has done so by 2.84 eV. But they don't all reach it at once until 3.40 eV.", "Up to 10 eV, the mean ε₂, smoothed by 0.1 eV, has peaks of 2.6 at 2.7 eV, 1.9 at 3.1 eV and 4.2 at 6.0 eV.", "The mean index rises by 0.7021 from 656 to 486 nm, for an Abbe number of 1.5, which doesn't count, since the crystal absorbs at or near those wavelengths.", "Sunlight (AM1.5G) offers 6.4 mA/cm² above the band gap of 2.49 eV, of which a film 500 nm thick on a mirror, with no reflection at its front, absorbs 5.2 by direct transitions. With only the radiative loss of a perfect absorber with that gap, a film's efficiency would be 10.4%.", "The remaining notes are on the crystal's structure and ground state.", "Its volume ends 5% smaller than in the measured structure from which it began. The calculation leaves out thermal and zero-point expansion.", "In our tests on crystals of molecules, so narrow a gap in r²SCAN+rVV10 was typically 25 to 40% narrower than HSE06's, which may itself be too narrow."]}, "run_times": {"this_property": ["HSE06 single point with band energies (60 atoms, 18 k-points, bands at 8 k-points): 49 s on 32 vCPUs (Intel Xeon).", "r²SCAN+rVV10 single point with independent-particle optics (60 atoms, 32 k-points, 264 bands, k·p interpolation between the k-points): 48 s on 16 vCPUs (AMD EPYC).", "r²SCAN+rVV10 single point with independent-particle optics (60 atoms, 32 k-points, 1 k-point for the optics, 80 empty bands): 65 s on 16 vCPUs (AMD EPYC).", "Together these used 56 vCPU-minutes."]}}